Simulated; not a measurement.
{"formula": "Fe2Rh", "space_group": "Cmmm", "property": "optical response and colour of a metal", "method": {"name": "r²SCAN", "program": "dft", "known_error": "In our tests on 21 metals, its reflectance near 633 nm missed the measured one by 4 percentage points in the median, but by 19 to 28 in copper, TiN and AuAl₂, and in an earlier test by 38 in VN."}, "notes": ["The spectrum is that of independent particles, without local fields or spin–orbit coupling. The free electrons' damping isn't calculated, but taken as 0.1 eV. The transitions between bands are smeared by 0.1 eV, and their lifetimes, which would smooth peaks and dips, are left out.", "A reflectance is a flat surface's at normal incidence, and the colour is that of its mirror reflection in daylight. They and ε are means over polarisations. The film is free-standing and has that mean ε, and the sunlight is AM1.5G. The sphere is far smaller than the wavelength, and a value for a range is a mean over photon energy. The dip is the lowest clear local minimum from 390 to 750 nm, and its place is only rough.", "These are the figures of the magnetic order that is given, and can change much with that order. The plasma energy and colour can be far off if the moments are false.", "The lowest plasmon is taken as the first energy at which ε₁ rises through zero with an ε₂ under 2, or under 5 if that zero is sharp.", "The remaining notes are on the crystal's structure and ground state.", "r²SCAN can give a metal moments that are too large, or that the real one lacks, and can choose the wrong order."], "caution": "The crystal's structure or ground state is in some doubt; see the notes after the results.", "structure": {"cell": {"a": 4.185, "b": 12.511, "c": 2.946}, "sites": [["Fe", "2a", 0, 0, 0], ["Fe", "2c", 0.5, 0, 0.5], ["Fe", "4i", 0, 0.3388, 0], ["Rh", "4j", 0, 0.1669, 0.5]], "relaxed_in": "r²SCAN", "starting_structure": "a calculated one from the Alexandria database"}, "values": {"unscreened_plasma_energy_of_free_electrons_eV": 4.76, "least_unscreened_plasma_energy_over_polarisations_eV": 4.69, "polarisation_of_plasmon_and_onset": "none, as they are those of the mean ε", "lowest_plasmon_eV": null, "interband_onset_eV": null, "reflectance_percent": {"450 nm": 56, "550 nm": 56, "633 nm": 55, "650 nm": 56}, "permittivity_at_633_nm": {"ε1": 2.7, "ε2": 25}, "dip_in_reflectance": {"wavelength_nm": 630, "reflectance_percent": 55}, "interband_ε2": {"0.5 eV": 36, "0.75 eV": 58, "1 eV": 39, "1.25 eV": 31, "1.5 eV": 28, "2 eV": 25, "3 eV": 21, "5 eV": 6.8}, "colour_CIELAB": {"L*": 80, "a*": -1, "b*": 0, "C*": 1}, "sunlight_absorbed_by_an_opaque_piece_percent": 40, "daylight_through_a_10_nm_film_percent": 17, "width_of_hyperbolic_range_eV": 0.0, "absorption_of_a_small_sphere_in_water_um2_per_um3": {"400 to 700 nm": 11, "700 to 1350 nm": 4.7}, "mean_interband_ε2_from_800_to_2500_nm": 39}, "ground_state": {"method": "r²SCAN", "program": "dft", "energy_above_hull_meV_per_atom": 0, "magnetic_order": "ferromagnetic"}, "notes_on_the_results": {"notes": ["The free electrons' plasma energy is 4.76 eV (4.8 along a, 4.7 along b and 4.8 along c). The mean ε₁ first rises through zero at 1.47 eV, but with an ε₂ of 29 that is too damped to count as a plasmon. The mean ε has no plasmon up to 24 eV.", "Up to 8 eV, the mean ε₂ of the transitions between bands has local peaks of 58 at 0.8 eV and 3.7 at 7.6 eV. It is already over 1 at 0.3 eV, the lowest energy that is looked at, so no onset is given.", "At 633 nm, depending on the polarisation, it reflects 53% along a, 55% along b and 59% along c, a contrast of 6 points.", "The absorption of a small sphere of it in water has no strong, clear peak between 0.5 and 5 eV, but rises to 75 μm² per μm³ by 5 eV. The sphere's plasmon needs ε₁ near −3.5 and a small ε₂.", "From 1.11 eV to 1.74 eV, ε₁ is negative for one polarisation and positive for another, and that is the widest of several such stretches. But to count as hyperbolic it has to be larger in size than ε₂ in both, and no such range is 0.05 eV wide. Within that stretch it comes nearest at 1.45 eV, where ε is −1.4 + 29i along a, −0.60 + 29i along b and 1.4 + 30i along c.", "The remaining notes are on the crystal's structure and ground state.", "The ground state leaves out spin–orbit coupling, which is strong on Rh, and can change or remove the moments, and with them the order and any gap."]}, "run_times": {"this_property": ["r²SCAN single point with independent-particle optics (6 atoms, 1,056 k-points, 528-point k-mesh for the optics, 112 bands, k·p interpolation between the k-points, spin-polarised): 3.1 min on 4 vCPUs (AMD EPYC)."]}}